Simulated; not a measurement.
{"formula": "CaMgGe", "space_group": "Pnma", "property": "point defect", "of": {"defect": "interstitial H"}, "method": {"name": "r²SCAN supercell at one k-point, searched from several starting structures in PBEsol, corrected for its size, and set against HSE06's band edges", "program": "VASP 6.6.1, with our DFT code for the band edges and the permittivity, and pydefect 0.10.1 for the correction", "known_error": "Hydrogen's levels were 0.07 eV from measured ones on average in eight semiconductors; formation energies were 0.5 eV off for Schottky and Frenkel pairs, nearly all in halides, and a like calculation of neutral oxygen vacancies was 0.8 eV off."}, "notes": ["H₂ is taken as no richer than at 1000 K and 1 bar, and all else is at 0 K.", "Only its likeliest places were calculated, so a lower one may have been missed. Only the nearest neighbours are listed, so longer bonds may be left out."], "caution": "Some of these results are doubtful; see the notes after them.", "values": {"host_band_gap_eV": 0.29, "stable_charges": [0, -1], "transition_levels": [{"charges": "0/-1", "above_valence_band_eV": 0.01, "below_conduction_band_eV": 0.28, "kind": "shallow acceptor"}], "formation_energy_with_fermi_level_at_valence_band_top_eV": {"+1": 1.24, "0": 0.87, "-1": 0.87}, "formation_energy_with_fermi_level_in_mid_gap_eV": 0.73, "growth_for_these_energies": {"favours_the_defect": "most", "chemical_potentials_from_elements_at_0_K_eV": {"H": -0.71}, "in_equilibrium_with": ["H₂ gas at 1000 K and 1 bar"]}}, "structure": {"cell": {"a": 7.5, "b": 4.439, "c": 8.33}, "sites": [["Ca", "4c", 0.0197, 0.25, 0.1805], ["Mg", "4c", 0.1428, 0.25, 0.5634], ["Ge", "4c", 0.2691, 0.25, 0.8856]], "relaxed_in": "r²SCAN", "starting_structure": "a calculated one from the Materials Project"}, "ground_state": {"method": "r²SCAN", "program": "our DFT code", "energy_above_hull_meV_per_atom": 0, "magnetic_order": "none"}, "notes_on_the_results": {"notes": ["Charges from +1 to −1 were calculated, in a supercell of 48 atoms whose images lie 11.2 Å apart. There, at one mean-value k-point, away from Γ, VASP relaxed eleven defect structures with PBEsol, and then, with r²SCAN, the best at each charge that the defect held. A relaxation stops, often at its first step in the second functional, once it is predicted to gain under 4 meV more in the first or 8 meV in the second, and that gain is counted. One that runs out of steps may have up to 50 meV left. The size correction (after Kumagai and Oba) uses a static permittivity of 24 to 28 by axis, from our DFT code's perturbation theory with r²SCAN. That functional gives this crystal a direct gap of only 0.28 eV, so the permittivity is a rough one, from a coarse k-mesh that avoids the points of high symmetry.", "Aligned by the mean electrostatic potential, HSE06's valence-band top lies 0.08 eV below r²SCAN's, and its conduction-band bottom 0.02 eV above r²SCAN's, whose gap is 0.19 eV with the supercell's settings. Unless it is said below, a deep level stays put while those edges move, so its depth changes by that edge's shift.", "The level (0/−1) is shallow: no deeper state of its hole was found by a search that began in PBEsol, and a hydrogen-like model with a calculated band mass of 0.3 free-electron masses binds it by under 0.01 eV. No positive state was found to be stable in the gap (though the crossing (+1/−1) lies only 0.18 eV inside the valence band).", "At a charge of −1, it has 1 Mg at 1.84 Å and 3 Ca at 2.16 to 2.29 Å.", "At a charge of +1 it or the atoms near it can rearrange, but the best such structure that was found misses being stable by 0.37 eV where it comes nearest: it has 1 Ge at 1.68 Å.", "The remaining notes are on the crystal's structure and ground state.", "Learned potentials relaxed some other structures of this formula and put them higher, and DFT didn't calculate them, so one may still be lower.", "In r²SCAN, a gap as narrow as this crystal's is often half the real one, or less."]}, "run_times": {"this_property": ["Our DFT code, r²SCAN single point (12 atoms, 45 k-points): 7 s on 4 vCPUs (AMD EPYC).", "Our DFT code, HSE06 single point with band energies, 2 runs (12 atoms, 54 k-points, bands at 4 k-points): 96 s to 2.0 min each on 16 vCPUs (AMD EPYC).", "Our DFT code, r²SCAN single point with band energies (12 atoms, 72 k-points, bands at 4 k-points): 12 s on 4 vCPUs (AMD EPYC).", "Our DFT code, r²SCAN DFPT permittivity and Born charges with their ground state (12 atoms, 45 k-points): 3.3 min on 16 vCPUs (AMD EPYC).", "Our DFT code, r²SCAN DFPT Γ-point phonons with their ground state (12 atoms, 45 k-points): 9.2 min on 16 vCPUs (AMD EPYC).", "pydefect, finite-size charge corrections, 11 runs: 1 to 3 s each on 4 vCPUs, summing to 19 s.", "Its runs, timed or not, include those on the perfect crystal, and any on an element, but not those behind its hull of competing phases."]}}